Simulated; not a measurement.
{"material": "amorphous P₀.₉Pr₀.₁O₂.₄ on GaN", "family": "amorphous insulators on GaN and silicon carbide", "design": {"channel": "GaN", "host": "P", "guest": "Pr", "share": 0.1, "nitrogen": 0}, "what": "one cell of amorphous P₀.₉Pr₀.₁O₂.₄", "formula": "Pr3O77P29", "method": "Quenched from the melt with the learned potential PET-MAD, which also gave the vibrations, and relaxed with its cell in r²SCAN (our DFT code). The gap with vibrations is from one snapshot, so its difference from the gap at rest is noisy. A gap is at Γ. It passes over one filled level for every 20 anions, and up to as many empty ones that are spread over fewer than ten atoms. The optical permittivity is from r²SCAN in VASP.", "check_against_measurements": {"summary": "Barriers for holes were compared with 18 photoemission values from three groups, mostly of simple oxides on GaN. A change of insulator within one group's values was 0.63 eV off, against 1.03 eV for predicting no change, but among the metal oxides alone it was hardly better than predicting no change. Barriers for electrons failed the same check (1.6 eV off, no better than no change), and oxynitrides, the interface's own dipole and the other properties are unchecked.", "properties": {"barrier for holes": {"bar": "missed, with an error in a change of 0.63 eV, where 0.5 was allowed and predicting no change gives 1.03", "least_change_taken_as_resolved": "0.65 eV"}}, "failed": {"barrier for electrons": "an error in a change of 1.63 eV, against a bar of 0.50 and 1.60 for predicting no change"}}, "known_limit": "Against 12 measured cases on GaN and SiC, ten of this method's conduction edges were within about 0.8 eV, as often high as low. MgO's was about 3 eV too low, and that of an oxide of Al and Ti 1.5 eV too high. So a change in the barrier for electrons between insulators was no better than predicting none. Where our DFT code holds a lanthanide's 4f shell in the core, it uses pslibrary's PAW files with an added f projector. That projector was set by agreement with VASP, so a repeat in VASP isn't wholly independent.", "caveats": ["The learned potential treated Pr as La. DFT has Pr with its 4f shell in the core, so the edges leave out any 4f levels.", "By our own rule, a cell is partly crystallised if its cations' strongest Bragg peak is over half a perfect crystal's. Glassy ones have 0.15 to 0.4 of it, and some lie between.", "The hybrid's gaps of these glasses can miss those of real films by about 2 eV either way. Silica's is 9.9 eV against a measured 8.9 (Afanas'ev and Stesmans, 2000), and MgO's barriers on GaN are 2.3 eV for holes and 0.1 for electrons, against a measured 1.2 and 2.8 (Supardan and colleagues, 2019)."], "quench_ps": 13.8, "partly_crystallised": false, "density_g_cm3": 1.944, "optical_permittivity_zz": 1.863, "gap_ev": {"r2scan": 5.286, "hse06": 6.415, "dielectric_dependent_pbe0": 10.262, "dielectric_dependent_pbe0_with_vibrations": 9.498}, "cations": {"P": {"anions_around": 4.0, "median_bond_angstrom": 1.577}, "Pr": {"anions_around": 7.333, "median_bond_angstrom": 2.463}}, "largest_force_left_ev_angstrom": 0.048, "structure_from_learned_potential": {"lattice_angstrom": [[13.069, 0.0, 0.0], [0.0, 13.069, 0.0], [0.0, 0.0, 13.069]], "sites_fractional": [["O", 0.7933, 0.7772, 0.7437], ["O", 0.5599, 0.4576, 0.9963], ["O", 0.6056, 0.1749, 0.4592], ["O", 0.3294, 0.339, 0.517], ["O", 0.5273, 0.3064, 0.3504], ["O", 0.7214, 0.6609, 0.8751], ["O", 0.5875, 0.0949, 0.1116], ["O", 0.9419, 0.905, 0.7291], ["P", 0.3604, 0.6006, 0.0436], ["O", 0.7868, 0.0583, 0.4888], ["P", 0.7868, 0.5943, 0.3846], ["O", 0.1966, 0.619, 0.2321], ["O", 0.5259, 0.4669, 0.4674], ["P", 0.1006, 0.5892, 0.2813], ["Pr", 0.029, 0.308, 0.3352], ["O", 0.3949, 0.6933, 0.0965], ["P", 0.1739, 0.5765, 0.4888], ["O", 0.2387, 0.495, 0.436], ["O", 0.4135, 0.1363, 0.4329], ["O", 0.2423, 0.6005, 0.0205], ["P", 0.9712, 0.3117, 0.567], ["P", 0.8869, 0.8278, 0.6711], ["P", 0.2799, 0.1005, 0.1092], ["O", 0.0653, 0.7822, 0.8203], ["O", 0.7583, 0.8437, 0.9285], ["O", 0.2681, 0.1774, 0.202], ["P", 0.3149, 0.7315, 0.4374], ["O", 0.9317, 0.7333, 0.6238], ["O", 0.4681, 0.9403, 0.1328], ["O", 0.8412, 0.4938, 0.3434], ["P", 0.4881, 0.76, 0.4075], ["O", 0.2536, 0.9923, 0.1276], ["O", 0.0718, 0.6633, 0.9661], ["O", 0.1153, 0.547, 0.5799], ["O", 0.3769, 0.4144, 0.3428], ["O", 0.6472, 0.1817, 0.2724], ["P", 0.5177, 0.1015, 0.4954], ["O", 0.2144, 0.7624, 0.6961], ["O", 0.5339, 0.4787, 0.2703], ["P", 0.8329, 0.4573, 0.2279], ["O", 0.9518, 0.0229, 0.5194], ["O", 0.1878, 0.7801, 0.0738], ["O", 0.0571, 0.484, 0.2784], ["Pr", 0.3227, 0.8347, 0.1998], ["P", 0.891, 0.1262, 0.4878], ["P", 0.184, 0.7053, 0.9897], ["P", 0.7945, 0.7638, 0.8624], ["O", 0.6155, 0.6181, 0.1621], ["O", 0.554, 0.287, 0.136], ["O", 0.0639, 0.2644, 0.518], ["Pr", 0.9375, 0.5415, 0.6262], ["O", 0.9195, 0.1658, 0.3858], ["P", 0.0148, 0.6848, 0.8583], ["P", 0.8528, 0.9505, 0.4905], ["O", 0.0107, 0.6682, 0.2453], ["O", 0.5214, 0.0034, 0.4161], ["O", 0.8864, 0.3619, 0.2099], ["O", 0.3345, 0.9766, 0.3373], ["O", 0.4772, 0.8176, 0.3088], ["O", 0.0139, 0.5929, 0.7933], ["O", 0.2092, 0.3251, 0.3567], ["O", 0.9035, 0.7157, 0.894], ["P", 0.1927, 0.2566, 0.1322], ["P", 0.4833, 0.0517, 0.1387], ["O", 0.3991, 0.3666, 0.9262], ["O", 0.3924, 0.492, 0.0904], ["O", 0.2529, 0.6651, 0.5155], ["O", 0.8042, 0.607, 0.4938], ["O", 0.2471, 0.7818, 0.3618], ["O", 0.9703, 0.3601, 0.671], ["O", 0.928, 0.3918, 0.4916], ["P", 0.6372, 0.2123, 0.1453], ["O", 0.2039, 0.918, 0.8269], ["O", 0.8736, 0.7465, 0.1314], ["O", 0.8886, 0.2091, 0.5725], ["O", 0.4143, 0.5688, 0.938], ["O", 0.6734, 0.5803, 0.3476], ["O", 0.2117, 0.1676, 0.0378], ["O", 0.4631, 0.0933, 0.2532], ["O", 0.8594, 0.8933, 0.3959], ["P", 0.1881, 0.814, 0.7913], ["O", 0.8319, 0.6797, 0.3121], ["O", 0.7137, 0.4548, 0.2072], ["P", 0.4924, 0.4206, 0.3729], ["O", 0.2349, 0.7329, 0.888], ["P", 0.4226, 0.0433, 0.3544], ["O", 0.6374, 0.3083, 0.8896], ["O", 0.8043, 0.5341, 0.7539], ["O", 0.584, 0.7371, 0.458], ["O", 0.5126, 0.0817, 0.6036], ["O", 0.7189, 0.3185, 0.3948], ["P", 0.2863, 0.3776, 0.4223], ["P", 0.6371, 0.4158, 0.9123], ["P", 0.8975, 0.6708, 0.2075], ["P", 0.6348, 0.2513, 0.367], ["O", 0.1015, 0.6215, 0.4039], ["P", 0.4388, 0.4528, 0.9816], ["O", 0.6213, 0.4996, 0.8183], ["O", 0.0878, 0.2439, 0.1754], ["O", 0.8164, 0.8877, 0.5856], ["O", 0.7435, 0.4766, 0.9377], ["O", 0.3975, 0.1109, 0.0756], ["O", 0.7399, 0.2159, 0.1026], ["P", 0.7314, 0.5487, 0.8377], ["O", 0.2376, 0.3546, 0.1061], ["O", 0.3954, 0.804, 0.4897], ["P", 0.6301, 0.5405, 0.2394], ["O", 0.403, 0.6623, 0.3889], ["O", 0.8722, 0.5554, 0.1682]]}, "structure_after_r2scan": {"lattice_angstrom": [[12.884, -0.533, -0.112], [-0.533, 12.706, -0.211], [-0.112, -0.211, 13.347]], "sites_fractional": [["O", 0.8043, 0.7886, 0.7671], ["O", 0.5535, 0.437, 0.9794], ["O", 0.6264, 0.1891, 0.4194], ["O", 0.3379, 0.3158, 0.4951], ["O", 0.5242, 0.3208, 0.3394], ["O", 0.7184, 0.657, 0.8769], ["O", 0.559, 0.1098, 0.0869], ["O", 0.9667, 0.9191, 0.7558], ["P", 0.3542, 0.5669, 0.0426], ["O", 0.7727, 0.0464, 0.5003], ["P", 0.8139, 0.6209, 0.3715], ["O", 0.2289, 0.6097, 0.2434], ["O", 0.5442, 0.4836, 0.4623], ["P", 0.1249, 0.5786, 0.2817], ["Pr", 0.0136, 0.3123, 0.334], ["O", 0.3921, 0.6684, 0.0905], ["P", 0.1855, 0.5745, 0.5037], ["O", 0.2674, 0.4956, 0.4863], ["O", 0.4295, 0.1351, 0.4218], ["O", 0.2311, 0.5586, 0.0261], ["P", 0.9599, 0.3265, 0.5612], ["P", 0.8989, 0.8431, 0.697], ["P", 0.2498, 0.0672, 0.1199], ["O", 0.0798, 0.7843, 0.859], ["O", 0.7726, 0.8385, 0.9541], ["O", 0.2475, 0.1539, 0.208], ["P", 0.3191, 0.7423, 0.4457], ["O", 0.9336, 0.75, 0.6395], ["O", 0.4571, 0.9322, 0.1263], ["O", 0.857, 0.5149, 0.3304], ["P", 0.4949, 0.767, 0.4092], ["O", 0.2316, 0.9558, 0.1452], ["O", 0.0653, 0.6263, 0.9649], ["O", 0.1113, 0.5547, 0.5842], ["O", 0.3795, 0.4343, 0.3482], ["O", 0.6389, 0.2144, 0.2346], ["P", 0.5431, 0.1096, 0.4687], ["O", 0.2336, 0.7896, 0.7383], ["O", 0.5419, 0.4997, 0.2703], ["P", 0.839, 0.4726, 0.2176], ["O", 0.945, 0.0381, 0.5209], ["O", 0.1811, 0.7395, 0.0876], ["O", 0.065, 0.4769, 0.2553], ["Pr", 0.3212, 0.8062, 0.2028], ["P", 0.8731, 0.1296, 0.4879], ["P", 0.1806, 0.6661, 0.0005], ["P", 0.8016, 0.7624, 0.8802], ["O", 0.6223, 0.6429, 0.1611], ["O", 0.5036, 0.2949, 0.126], ["O", 0.0494, 0.2775, 0.5118], ["Pr", 0.9301, 0.5583, 0.6213], ["O", 0.8895, 0.167, 0.3852], ["P", 0.0154, 0.6792, 0.8688], ["P", 0.8458, 0.9474, 0.5154], ["O", 0.0474, 0.6697, 0.2581], ["O", 0.5362, 0.0073, 0.39], ["O", 0.8773, 0.3696, 0.2009], ["O", 0.339, 0.9643, 0.329], ["O", 0.4827, 0.8079, 0.306], ["O", 0.0064, 0.6011, 0.785], ["O", 0.1966, 0.3556, 0.3609], ["O", 0.9062, 0.7072, 0.9073], ["P", 0.1637, 0.2224, 0.1428], ["P", 0.4622, 0.0481, 0.1268], ["O", 0.3819, 0.3199, 0.9357], ["O", 0.3911, 0.4625, 0.0914], ["O", 0.2548, 0.6823, 0.5289], ["O", 0.8351, 0.6341, 0.4785], ["O", 0.2476, 0.7789, 0.3694], ["O", 0.9644, 0.3773, 0.6639], ["O", 0.9185, 0.4048, 0.4874], ["P", 0.5983, 0.2382, 0.1169], ["O", 0.2414, 0.9043, 0.9089], ["O", 0.9412, 0.7643, 0.1311], ["O", 0.8707, 0.22, 0.5682], ["O", 0.3975, 0.5293, 0.9379], ["O", 0.6963, 0.6098, 0.3384], ["O", 0.169, 0.122, 0.0556], ["O", 0.4576, 0.0958, 0.2402], ["O", 0.8459, 0.8691, 0.4345], ["P", 0.2107, 0.8137, 0.8424], ["O", 0.8666, 0.7038, 0.2988], ["O", 0.7192, 0.4807, 0.1954], ["P", 0.4995, 0.4387, 0.369], ["O", 0.24, 0.7025, 0.9073], ["P", 0.4291, 0.0405, 0.3407], ["O", 0.6036, 0.2953, 0.8455], ["O", 0.7858, 0.5453, 0.7354], ["O", 0.5923, 0.7536, 0.4606], ["O", 0.5565, 0.0966, 0.5743], ["O", 0.722, 0.3542, 0.3611], ["P", 0.2907, 0.3835, 0.4255], ["P", 0.6187, 0.4016, 0.8855], ["P", 0.9406, 0.6842, 0.2045], ["P", 0.6359, 0.2765, 0.3359], ["O", 0.1232, 0.59, 0.4041], ["P", 0.4291, 0.415, 0.9838], ["O", 0.602, 0.4981, 0.8061], ["O", 0.0635, 0.2091, 0.1978], ["O", 0.8243, 0.9078, 0.6226], ["O", 0.7348, 0.4609, 0.9072], ["O", 0.3635, 0.09, 0.0737], ["O", 0.6886, 0.2689, 0.0573], ["P", 0.7184, 0.5469, 0.8227], ["O", 0.2062, 0.3232, 0.107], ["O", 0.4071, 0.8255, 0.4865], ["P", 0.6409, 0.5659, 0.2347], ["O", 0.4018, 0.6648, 0.4065], ["O", 0.8948, 0.5689, 0.16]]}, "run_times": ["r²SCAN and HSE06 on the channel's crystal in our DFT code (4 atoms): 11 s on 16 vCPUs (Intel Xeon).", "melt, quench and vibrations of the glass with PET-MAD, 6 runs (109 atoms): 1,444 to 2,428 s each on 4 vCPUs (AMD EPYC, Intel Xeon).", "r²SCAN relaxation of the glass in our DFT code, 6 runs (109 atoms): 624 to 839 s each on 16 vCPUs (Intel Xeon).", "levels of the glass in our DFT code, once with HSE06 and twice with dielectric-dependent PBE0, 6 runs (109 atoms): 352 to 709 s each on 16 vCPUs (Intel Xeon).", "melt and quench of the insulator on the channel with PET-MAD, 10 runs (286 atoms): 937 to 1,211 s each on 16 vCPUs (AMD EPYC, Intel Xeon).", "r²SCAN relaxation of the stack in our DFT code, 10 runs (376 atoms): 706 to 2,270 s each on 16 vCPUs (Intel Xeon)."]}